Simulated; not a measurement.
{"formula": "SrCo2GaN", "space_group": "Cmcm", "property": "magnetic ground state among collinear orders", "method": {"name": "r²SCAN", "program": "dft", "known_error": "On metals of V to Ni other than oxides and halides in our tests, it told rightly whether a magnet has a net moment or is an antiferromagnet in 82 of 96, made strong magnets' net moments 14% too large on average, and gave moments to 13 of 22 that have no magnetic order. Its competing phases and elements may have used any of our builds. Put on one zero, their energies agreed within 0.13 meV per atom in nine of ten, but about one magnetic run in fifty ended in another state."}, "notes": ["The moments are spins alone, and a site's is that within a sphere whose radius is about 0.4 of its atom's shortest bond.", "Plain r²SCAN's moments in the antiferromagnetic metals that we tested were about right where the measured ones are large, but 1 to 2 μB too high where those are about 2 μB or less. Plain r²SCAN also gives moments, small or large, to many metals that have no magnetic order.", "r²SCAN puts the magnetic metals Cr, Fe and Co too low in energy beside many of their compounds, so this crystal's energy above the hull may be too high."], "caution": "Some of these results are doubtful; see the notes after them.", "values": {"magnetic_order": "antiferromagnetic", "kind_of_order_is_decided_in_this_method": true, "net_moment_μB_per_formula_unit": 0.0, "site_moments_μB": {"Co": [1.37, -1.37], "Ga": [0.07, -0.07]}, "list_of_orders": [{"order": "the ground state's order (spins opposed in none of the Co–Co pairs at 2.51 Å, none at 3.00 Å and all at 3.53 Å)", "energy_meV_per_magnetic_atom": -117}, {"order": "spins opposed in none of the Co–Co pairs at 2.51 Å, all at 3.00 Å and all at 3.53 Å", "energy_meV_per_magnetic_atom": -77}, {"order": "spins opposed in none of the Co–Co pairs at 2.51 Å, half at 3.00 Å and none at 3.53 Å", "energy_meV_per_magnetic_atom": -13.7}, {"order": "spins opposed in all of the Co–Co pairs at 2.51 Å, all at 3.00 Å and all at 3.53 Å (1.1 μB on Co)", "energy_meV_per_magnetic_atom": -8.6}, {"order": "parallel spins (1.1 μB on Co)", "energy_meV_per_magnetic_atom": 0}]}, "structure": {"cell": {"a": 4.008, "b": 10.888, "c": 6.845}, "sites": [["Sr", "4c", 0, 0.4487, 0.25], ["Co", "8f", 0, 0.1567, 0.0669], ["Ga", "4c", 0, 0.7294, 0.25], ["N", "4a", 0, 0, 0]], "relaxed_in": "r²SCAN", "starting_structure": "a calculated one from the Alexandria database"}, "ground_state": {"method": "r²SCAN", "program": "dft", "energy_above_hull_meV_per_atom": 105}, "notes_on_the_results": {"notes": ["By their coarse meshes of k-points, the list's energies can be several meV off.", "Spins are parallel out to 3.00 Å, and opposed in all of the Co–Co pairs at 3.53 Å and in none at 4.01 Å. The spins form (010) layers 2.0 to 3.4 Å apart, two up and two down. The pairs that N bridges at over 140° are Co–N–Co at 3.53 Å (180°), all opposed.", "This is the lowest state found from 21 collinear starts. The list's distances and energies, per Co, are from rougher runs with fewer k-points, on one structure close to the final one. With the two compared states relaxed and with the full k-points, this state lies 90 meV per Co below parallel spins. The list leaves out further states, from +42 up.", "Parallel spins gain 34 meV per Co over the state without moments, to which they first led, when they are relaxed from the opposed order's symmetrised structure and larger moments. That shifts atoms by up to 0.09 Å, and the gain includes any tilts or other moves that come with it. The comparison of the orders is with that state."]}}